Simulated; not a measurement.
{"formula": "GdFeSi", "space_group": "P4/nmm", "property": "Bader charges", "method": {"name": "r²SCAN, with Bader's analysis of the density", "program": "our DFT code", "known_error": "In our tests on over 100 crystals, our DFT code's and VASP's mean charges of an element differed by 0.01 e in the median, and by about 0.3 e at most, in perchlorates, where our DFT code's match a calculation with all the electrons."}, "notes": ["A Bader charge is not an oxidation state: in a salt it's usually smaller, and in an alloy it also counts how the atoms share the space.", "Our own script averages the atoms' charges, and gives any maximum of the density on a bond between two like atoms of a non-metal or metalloid to those atoms.", "Electrons between the atoms, as in an electride, count as an atom's unless the density has a maximum there.", "The remaining notes are on the crystal's structure and ground state.", "r²SCAN puts the magnetic metals Cr, Fe and Co too low in energy beside many of their compounds, so one that has been made can seem unstable, most of all where that element is among its competing phases.", "r²SCAN can give a metal moments that are too large, or that the real one lacks, and can choose the wrong order."], "caution": "The crystal's structure or ground state is in some doubt; see the notes after the results.", "values": {"mean_charges_e": {"Gd": 1.21, "Fe": 0.02, "Si": -1.22}, "mean_basin_volumes_Å3": {"Gd": 20.1, "Fe": 13.4, "Si": 21.9}}, "structure": {"origin_choice": 2, "cell": {"a": 3.863, "c": 7.421}, "sites": [["Gd", "2c", 0.25, 0.25, 0.3432], ["Fe", "2a", 0.75, 0.25, 0], ["Si", "2c", 0.25, 0.25, 0.8016]], "relaxed_in": "r²SCAN", "starting_structure": "a calculated one from the Open Quantum Materials Database"}, "ground_state": {"method": "r²SCAN", "program": "our DFT code", "energy_above_hull_meV_per_atom": 44, "magnetic_order": "ferrimagnetic"}, "notes_on_the_results": {"notes": ["The remaining notes are on the crystal's structure and ground state.", "Against the structure on which the magnetic orders were first compared, the lowest one's relaxation strains the crystal by up to 3.0% and shifts atoms by up to 0.05 Å."]}, "run_times": {"this_property": ["Our DFT code, r²SCAN single point with Bader charges (6 atoms, 810 k-points, spin-polarised): 57 s on 4 vCPUs (AMD EPYC)."]}}